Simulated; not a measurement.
{"formula": "Mg3ZnO4", "space_group": "P4/mmm", "property": "point defect", "of": {"defect": "Al on Mg's site", "site": ["Mg", "1a", 0, 0, 0]}, "method": {"name": "r²SCAN supercell at one k-point, searched from several starting structures in PBEsol, corrected for its size, and set against HSE06's band edges", "program": "VASP 6.6.1, with our DFT code for the band edges and the permittivity, and pydefect 0.10.1 for the correction", "known_error": "Twenty donors' levels were 0.15 eV from measured ones on average, but the seven deeper than 0.1 eV were 0.4 off and the worst 1.4; formation energies were 0.5 eV off for Schottky and Frenkel pairs, nearly all in halides, and a like calculation of neutral oxygen vacancies was 0.8 eV off."}, "notes": ["Charges from +1 to −1 were calculated, in a supercell of 96 atoms whose images lie 10.3 Å apart. There, at one mean-value k-point, away from Γ, VASP relaxed eleven defect structures with PBEsol, and then, with r²SCAN, the best at each charge that the defect held. A relaxation stops, often at its first step in the second functional, once it is predicted to gain under 4 meV more in the first or 8 meV in the second, and that gain is counted. One that runs out of steps may have up to 50 meV left. The size correction (after Kumagai and Oba) uses a static permittivity of 11.9 to 12.4 by axis. Of two sites it is on the one that is lowest at a charge of +1, by 0.13 eV in PBEsol. Its other charges were started only there, and on another site its levels may differ.", "The remaining notes are on the crystal's structure and ground state.", "The gap in r²SCAN is typically 20 to 30% too narrow, by our tests."], "caution": "Some of these results are doubtful; see the notes after them.", "values": {"host_band_gap_eV": 4.52, "stable_charges": [1, 0], "transition_levels": [{"charges": "+1/0", "above_valence_band_eV": 4.49, "below_conduction_band_eV": 0.03, "kind": "shallow donor"}], "formation_energy_with_fermi_level_at_valence_band_top_eV": {"+1": -2.07, "0": 2.42}, "formation_energy_with_fermi_level_in_mid_gap_eV": 0.19, "growth_for_these_energies": {"favours_the_defect": "most", "chemical_potentials_from_elements_at_0_K_eV": {"Al": -3.59, "Mg": -2.67}, "in_equilibrium_with": ["the phases into which the crystal would decompose, in its place", "elemental Zn", "solid MgO from the Materials Project", "solid ZnO from the Materials Project", "solid ZnAl₂O₄ from the Materials Project"]}}, "structure": {"cell": {"a": 2.987, "c": 8.439}, "sites": [["Mg", "1a", 0, 0, 0], ["Mg", "2h", 0.5, 0.5, 0.2505], ["Zn", "1b", 0, 0, 0.5], ["O", "1c", 0.5, 0.5, 0], ["O", "1d", 0.5, 0.5, 0.5], ["O", "2g", 0, 0, 0.2476]], "relaxed_in": "r²SCAN", "starting_structure": "a calculated one from the Alexandria database"}, "ground_state": {"method": "r²SCAN", "program": "our DFT code", "energy_above_hull_meV_per_atom": 24, "magnetic_order": "none"}, "notes_on_the_results": {"notes": ["Aligned by the mean electrostatic potential, HSE06's valence-band top lies 1.00 eV below r²SCAN's, and its conduction-band bottom 0.18 eV above r²SCAN's, whose gap is 3.35 eV with the supercell's settings. Unless it is said below, a deep level stays put while those edges move, so its depth changes by that edge's shift.", "The level (+1/0) is shallow: no deeper state of its electron was found by a search that began in PBEsol, and a hydrogen-like model with a calculated band mass of 0.35 free-electron masses binds it by roughly 0.032 eV.", "At a charge of +1, it has 6 O at 1.94 to 1.99 Å, where Mg had 6 O at 2.10 Å.", "These energies put the crystal 24 meV per atom above its competing phases of other formulas, which is within the functional's error, so it is taken as level with them, which narrows the chemical potentials' range or fixes them.", "At a charge of −1 the extra electrons spread widely from each of the search's usual starting structures that settled in PBEsol, whose conduction band lies too low. So four distorted starting structures were relaxed again at a k-point where that band lies 0.56 eV higher. None gave a settled structure with those electrons localised in the gap. A DX centre isn't ruled out.", "O₂ is taken as no richer than at 1000 K and 1 bar, and all else is at 0 K. With the Fermi level less than 2.07 eV above the valence-band top its energy is below zero, so it would form until it had pushed the Fermi level back.", "Only the nearest neighbours are listed, so longer bonds may be left out. HSE06 often makes so wide a gap too narrow, by a few tenths of an eV or, in the widest, by over 2 eV, so levels may lie further from one edge or both than is given, and one just inside the true gap may be missed. The edges' error also passes into the formation energies of charged states, and of those with a shallow or localised carrier.", "Another form of this crystal is 2 meV per atom lower, so this one may be unstable to a distortion that this supercell can't hold."]}, "run_times": {"this_property": ["Our DFT code, r²SCAN single point (8 atoms, 128 k-points): 5 s on 4 vCPUs (AMD EPYC).", "Our DFT code, HSE06 single point with band energies (8 atoms, 147 k-points, bands at 3 k-points): 23 s on 16 vCPUs (AMD EPYC).", "Our DFT code, r²SCAN single point with band energies (8 atoms, 288 k-points, bands at 4 k-points): 7 s on 4 vCPUs (AMD EPYC).", "Our DFT code, r²SCAN DFPT Γ-point phonons, permittivity and Born charges with their ground state (8 atoms, 128 k-points, further k-points of its own for the field's response): 21 s on 4 vCPUs (AMD EPYC).", "pydefect, finite-size charge corrections, 10 runs: 2 to 3 s each on 4 vCPUs (AMD EPYC), summing to 21 s.", "Its runs, timed or not, include those on the perfect crystal, and any on an element, but not those behind its hull of competing phases."]}}